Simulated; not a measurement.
{"formula": "Ti2IrAl3", "space_group": "P6_3/mmc", "property": "magnetic ground state among collinear orders", "method": {"name": "r²SCAN", "program": "dft", "known_error": "On metals with no moment on V to Ni or in an f shell in our tests, it told rightly whether a magnet has a net moment or is an antiferromagnet in 4 of 7, gave moments to 7 of 18 that have no magnetic order, and made weak magnets' moments several times too large. Its competing phases and elements may have used one too. Put on one zero, their energies agreed within 0.13 meV per atom in nine of ten, but about one magnetic run in fifty ended in another state."}, "notes": ["The moments are spins alone, and a site's is that within a sphere whose radius is about 0.4 of its atom's shortest bond.", "The values with spin–orbit coupling rest on a further run, with no atom moved and the spins started along c. All the others leave it out.", "The polarisation is averaged over about 0.1 eV.", "r²SCAN can give a metal moments that are too large, or that the real one lacks, and can choose the wrong order."], "caution": "Some of these results are doubtful; see the notes after them.", "structure": {"cell": {"a": 5.141, "c": 8.12}, "sites": [["Ti", "4f", "1/3", "2/3", 0.0646], ["Ir", "2a", 0, 0, 0], ["Al", "6h", 0.8314, 0.6628, 0.25]], "relaxed_in": "r²SCAN", "starting_structure": "a calculated one, made by putting other elements into a structure from the Materials Project or the Crystallography Open Database and relaxing it with the learned potential PET-OMat"}, "values": {"magnetic_order": "ferromagnetic", "kind_of_order_is_decided_in_this_method": true, "net_moment_μB_per_formula_unit": 2.33, "magnetisation_T": 0.29, "site_moments_μB": {"Ti": 0.91, "Ir": 0.09}, "spin_polarisation_at_fermi_level_percent": 30, "with_spin_orbit": {"sizes_of_spin_moments_μB": {"Ti": 0.88}, "net_spin_moment_μB_per_formula_unit": 2.25}, "without_it_on_the_same_k_points": {"sizes_of_spin_moments_μB": {"Ti": 0.89}, "net_spin_moment_μB_per_formula_unit": 2.3}, "list_of_orders": [{"order": "parallel spins", "energy_meV_per_magnetic_atom": 0}, {"order": "spins opposed in none of the Ti–Ti pairs at 3.01 Å, 1/3 at 3.15 Å and all at 6.03 Å (0.7 μB on Ti)", "energy_meV_per_magnetic_atom": 27}, {"order": "spins opposed in none of the Ti–Ti pairs at 3.01 Å, 1/3 at 3.15 Å and 2/3 at 6.03 Å (0.7 μB on Ti)", "energy_meV_per_magnetic_atom": 35}, {"order": "spins opposed in all of the Ti–Ti pairs at 3.01 Å, 1/3 at 3.15 Å and all at 6.03 Å (0.5 μB on Ti)", "energy_meV_per_magnetic_atom": 40}]}, "ground_state": {"method": "r²SCAN", "program": "dft", "energy_above_hull_meV_per_atom": 56}, "notes_on_the_results": {"notes": ["By their coarse meshes of k-points, the list's energies can be several meV off.", "This is the lowest state found from ten collinear starts. The list's distances and energies, per Ti, are from rougher runs with fewer k-points, on the structure relaxed from parallel spins. With the two compared states relaxed and with the full k-points, the best other state lies 24 meV per Ti higher. The list leaves out further states, from +49 up."]}}